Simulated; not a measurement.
{"formula": "Pu2SeCl2", "space_group": "R-3m", "property": "one free layer's structure and bands, and the energy to peel it off the crystal", "method": {"name": "r²SCAN+rVV10", "program": "dft", "known_error": "Layers with moments or a Hubbard U are all but untested against measurement, and in our tests of r²SCAN+rVV10 on others its exfoliation energies lay within the wide scatter of measurements for three crystals and 35% under the one measurement for a fourth, and of gapless layers only graphene has been compared, whose work function it put 0.3 eV too low."}, "notes": ["The layer's values leave out spin–orbit coupling.", "The free layer keeps the order of spins that it has within the crystal, and no other was tried.", "Without a Hubbard U, r²SCAN can turn an insulating oxide or halide with moments into a metal, so the real layer may have a gap.", "With f moments and little or no gap, the free layer can settle with other f orbitals filled than the crystal has, which isn't checked directly, and which probably made an exfoliation energy about 75% too large in one test.", "The shortest contact between the crystal's layers is Cl–Cl.", "The layer was relaxed with about 14 Å of vacuum between its images, keeping its symmetry, and wasn't tested for distortions or unstable vibrations. Its cell is converged to about 0.3% by its stress, with any steps made between relaxations in fixed cells.", "The space group and the ground state are the bulk crystal's, as are the sizes of the errors in the later notes, though their warnings about the method hold for the layer too.", "The remaining notes are on the crystal's structure and ground state.", "A partly filled 5f shell has several states in r²SCAN, and a calculation can end in one that is up to 0.1 eV per atom above the lowest, with another gap and another ranking of the magnetic orders. In our tests, r²SCAN's volumes for metals with moments on plutonium ran from 6% too small to 10% too large.", "The ground state's moments on plutonium are the spins alone, without the orbital moments that spin–orbit coupling brings. The real moments on plutonium, and their order, may be quite different, and in many such metals they vanish.", "DFT can miss strong correlation in the 5f bands of plutonium, so the real states at the Fermi level may be quite different.", "Without a U, r²SCAN+rVV10 can turn an insulating oxide or halide with moments into a metal.", "r²SCAN+rVV10 can give a metal moments that are too large, or that the real one lacks, and can choose the wrong order."], "caution": "The crystal's structure or ground state is in some doubt; see the notes after the results.", "values": {"exfoliation_energy_meV_per_Å2": 15.1, "exfoliation_energy_meV_per_atom": 41, "layer_band_gap_eV": 0.0, "layer_states_at_fermi_level_per_eV_per_atom": null, "layer_work_function_eV": 4.33, "layer_magnetic_order": "antiferromagnetic", "layer_thickness_between_outermost_nuclei_Å": 6.95, "layer_strain_when_freed_percent": -0.3, "layer_spacing_in_the_crystal_Å": 9.71, "shortest_contact_between_layers_Å": 3.62}, "structure": {"free_layer": {"layer_group_in_its_standard_setting": "p-3m1", "cell": {"a": 3.943, "b": 3.943, "gamma": 120.0}, "columns": ["element", "x", "y", "height_Å", "moment_within_its_sphere_μB"], "atoms": [["Pu", 0.6667, 0.3333, -1.789, -5.06], ["Pu", 0.3333, 0.6667, 1.789, 5.06], ["Se", 0.0, 0.0, 0.0, 0.0], ["Cl", 0.3333, 0.6667, -3.475, 0.01], ["Cl", 0.6667, 0.3333, 3.475, -0.01]], "relaxed_in": "r²SCAN+rVV10"}, "bulk_crystal": {"cell": {"a": 3.955, "c": 29.141}, "sites": [["Pu", "6c", 0, 0, 0.3945], ["Se", "3a", 0, 0, 0], ["Cl", "6c", 0, 0, 0.2149]], "relaxed_in": "r²SCAN+rVV10", "starting_structure": "a calculated one from the Alexandria database"}}, "ground_state": {"method": "r²SCAN+rVV10", "program": "dft", "energy_above_hull_meV_per_atom": 67, "magnetic_order": "antiferromagnetic"}, "notes_on_the_results": {"notes": ["No value is given for the layer's states at the Fermi level, since the states vary too steeply with energy there for an average to describe them.", "The remaining notes are on the crystal's structure and ground state.", "Against the structure on which the magnetic orders were first compared, the lowest one's relaxation strains the crystal by up to 2.8%."]}, "run_times": {"this_property": ["r²SCAN+rVV10 single point, 4 runs (5 atoms, 1,372 k-points, spin-polarised): 27 s to 5.9 min each on 16 vCPUs, summing to 8.4 min.", "r²SCAN+rVV10 single point, 2 runs (5 atoms, 196 k-points, spin-polarised, cell with vacuum): 1.9 to 2.5 min each on 4 vCPUs (Intel Xeon).", "r²SCAN+rVV10 relaxation in a fixed cell, 3 runs (5 atoms, 196 k-points, spin-polarised, cell with vacuum): from 70 s (4 steps) to 97 s (3 steps) on 16 vCPUs (Intel Xeon), summing to 4.2 min.", "r²SCAN+rVV10 single point with band energies (5 atoms, 196 k-points, bands at 115 k-points, spin-polarised, cell with vacuum): 66 s on 16 vCPUs (Intel Xeon).", "Together these used 3.9 vCPU-hours."]}}